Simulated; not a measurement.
{"material": "amorphous SiO₂/largely crystalline HfO₂ with an oxide layer of V", "family": "dipole layers between amorphous silica and largely crystalline hafnia", "design": {"dopant": "V", "codopant": null, "share": 50}, "added_cations_1e14_per_cm2": {"V": 7.26}, "method": "Learned potentials made this structure. NEP89 quenched the two films, and PET-MAD relaxed them, and then, with every mass set to 25 u, melted the middle of the stack at 5000 K, held it at 3200 K for 4.5 ps, cooled it to 1400 K in 9 ps and then to 100 K, and relaxed it. r²SCAN at 500 eV (PAW, Γ point, dipole correction) then relaxed it for up to 12 steps, towards 0.12 eV/Å. Atoms tagged 0 stayed where the potentials put them, and those tagged 2 moved as one body. The undoped stacks' and crystalline oxides' values were calculated beforehand in the DFT code, with the same PAW files. A threshold shift is the vacuum step of a blank, which is the same stack with a layer of HfO₂, less this stack's.", "check_against_measurements": "This method missed its check: for six elements, differences between mean shifts were 0.32 V off, where 0.25 was allowed and predicting no change gives 0.44. That supports a large change's direction, and not its size. The other quantities are unchecked. No measured shift was compared for V.", "limits": "There is no silicon channel, gate metal or fixed charge, and the layer was put at the interface by hand. The potentials have no explicit long-range electrostatics. PET-MAD's energies favour large dipoles more than r²SCAN's do, so it probably exaggerates differences between layers. The slab's free faces can set its gap. The melt's height is fixed by an assumed volume for each oxide, which the added thickness mostly repeats.", "note": "This is one small glass. Its step scatters from glass to glass by 0.6 to 1.2 V, depending on the layer, so only the mean of many is a prediction. A state's shares are as the DFT code divides it among the atoms, and another division would give other shares.", "zero_of_the_shifts": "The blank only adds HfO₂ to HfO₂, which should shift nothing, yet its vacuum step lies 0.26 ± 0.05 V from that of the stack with no layer, for an unknown cause. So the zero of these shifts is unsure by about that much, and those from the blank were mostly more negative than the measured ones.", "threshold_shift_of_all_cells_V": {"mean": -0.254, "standard_error": 0.067, "cells": 125, "mean_from_the_stack_with_no_layer": 0.003}, "r2SCAN": {"vacuum_step_hafnia_less_silica_eV": -1.148, "slab_gap_eV": 2.003, "highest_filled_state_shares": {"Si": 0.0, "O": 0.95, "Hf": 0.05, "V": 0.0}, "lowest_empty_state_shares": {"Si": 0.0, "O": 0.26, "Hf": 0.02, "V": 0.72}, "threshold_shift_V": -0.38, "largest_force_left_eV_per_angstrom": 0.076, "dopants": {"V": {"effective_coordination_number": 3.77, "oxygen_bond_angstrom": 1.709, "share_of_its_oxygens_on_Si": 0.08, "share_of_its_oxygens_on_Hf": 0.54}}, "Si_O_Si_bridges": 47, "oxygens_on_one_Si": 2, "O_O_bonds": 0}, "structure_from_the_learned_potentials": {"cell_angstrom": [10.5, 10.5, 30.0], "elements": "Si O O O O O O O O O Si O Si O O Si Si Si O O O O Si O O O O O Si O O Si O O O Si Si O O O O O O O O Si O Si O O Si Si Si O Si Si Si Si O O Si O O Si O O O Si O O Si O O O Hf Hf Hf O O Hf Hf O O O O Hf O O O Hf O O Hf O O O Hf O O Hf Hf Hf O Hf O O O O Hf O Hf O O O Hf Hf O O O O Hf O Hf O Hf O O O O Hf O O O O O O O Hf O O O O Hf Hf V V O O O O O O V V O O O O O O O O V O V O O O O V V O", "tags": "1011111110001011000010010010010011111100010010001011111110001100110001112112111111112222111212121212212112212222211121222121221212221121112112221111111111111111111111111111", "positions_angstrom": [[6.927, 4.434, 11.635], [1.604, 3.578, 8.593], [8.812, 1.581, 9.756], [2.696, 3.59, 10.868], [7.732, 5.769, 11.988], [8.045, 9.624, 9.699], [7.228, 0.61, 11.713], [6.004, 4.657, 10.282], [5.46, 9.606, 10.578], [5.848, 6.997, 8.956], [1.526, 3.075, 7.06], [8.261, 9.441, 5.329], [8.406, 1.67, 11.338], [1.726, 1.472, 6.994], [9.858, 7.245, 11.744], [0.638, 6.705, 10.933], [8.939, 3.014, 5.975], [4.393, 4.19, 7.002], [9.164, 0.213, 7.452], [5.529, 4.785, 5.943], [3.963, 1.296, 10.153], [5.599, 0.946, 6.157], [9.341, 0.075, 5.834], [1.172, 8.945, 14.521], [7.541, 5.536, 7.513], [2.897, 3.779, 6.396], [3.936, 9.68, 14.808], [0.413, 10.182, 5.572], [8.28, 0.438, 8.772], [1.751, 6.442, 12.048], [4.138, 5.215, 8.235], [7.196, 8.347, 5.961], [0.332, 2.678, 10.635], [7.426, 8.353, 11.798], [0.566, 10.474, 10.108], [0.543, 1.178, 11.211], [1.456, 9.284, 9.433], [6.084, 4.192, 12.974], [1.435, 9.415, 7.812], [3.192, 10.084, 5.924], [8.231, 4.339, 5.271], [9.717, 1.097, 12.148], [5.116, 2.912, 7.698], [6.744, 0.899, 8.487], [8.364, 6.822, 9.713], [7.1, 5.345, 5.953], [7.702, 2.66, 6.998], [7.386, 6.855, 8.457], [2.937, 9.381, 10.067], [7.171, 6.848, 5.273], [1.269, 3.85, 10.109], [4.978, 5.741, 9.559], [3.233, 2.114, 11.349], [7.938, 3.184, 11.542], [4.255, 10.246, 9.735], [8.323, 7.09, 11.32], [7.016, 9.679, 10.969], [1.708, 10.411, 6.556], [7.702, 8.119, 7.49], [9.097, 1.572, 5.183], [4.615, 3.731, 13.388], [3.644, 4.994, 13.144], [4.488, 10.1, 8.153], [6.295, 1.896, 7.295], [0.946, 7.803, 9.79], [1.998, 1.208, 11.922], [5.653, 8.899, 5.979], [4.717, 10.113, 6.544], [10.487, 3.394, 6.486], [0.5, 5.253, 10.223], [3.334, 6.291, 12.226], [4.029, 6.272, 10.757], [4.704, 5.969, 24.817], [1.186, 5.958, 21.118], [7.791, 7.715, 17.259], [6.142, 9.472, 23.29], [10.48, 2.44, 19.353], [6.447, 2.565, 21.178], [7.998, 5.828, 16.316], [7.921, 0.686, 20.661], [2.511, 7.777, 20.738], [6.333, 8.396, 15.927], [6.466, 0.8, 19.296], [6.326, 5.981, 21.039], [2.262, 5.971, 24.766], [0.892, 2.472, 23.285], [9.954, 9.471, 24.817], [5.028, 0.722, 22.999], [3.702, 6.012, 21.232], [5.188, 2.429, 19.554], [9.246, 7.752, 18.774], [10.277, 7.722, 23.002], [5.19, 9.641, 19.472], [5.029, 7.72, 23.003], [4.359, 7.485, 19.352], [10.278, 4.222, 23.001], [0.053, 9.522, 19.343], [2.262, 2.472, 24.758], [6.432, 9.402, 21.158], [8.808, 4.22, 24.394], [6.145, 2.471, 23.295], [7.932, 4.163, 20.612], [9.954, 5.971, 24.816], [7.841, 7.794, 20.502], [3.684, 9.431, 20.878], [5.028, 4.22, 23.002], [2.304, 0.719, 22.803], [6.938, 6.238, 18.554], [0.893, 5.972, 23.291], [2.262, 9.475, 24.763], [3.556, 4.219, 24.391], [7.513, 2.474, 24.773], [7.556, 4.217, 22.81], [10.064, 0.658, 15.243], [2.507, 4.199, 20.741], [0.012, 5.912, 19.285], [7.556, 0.727, 22.81], [1.179, 2.515, 21.131], [7.555, 7.721, 22.809], [4.703, 9.47, 24.814], [3.556, 0.72, 24.388], [8.982, 2.451, 20.889], [6.142, 5.97, 23.292], [4.003, 0.786, 19.285], [3.557, 7.72, 24.392], [7.513, 9.475, 24.763], [6.895, 8.677, 18.789], [2.306, 4.223, 22.804], [1.178, 9.436, 21.14], [8.807, 7.721, 24.393], [9.956, 2.47, 24.814], [10.277, 0.721, 22.999], [0.272, 2.394, 17.344], [9.284, 0.684, 19.113], [4.703, 2.469, 24.817], [3.691, 2.545, 20.954], [1.325, 4.233, 19.181], [2.592, 0.746, 20.728], [7.513, 5.972, 24.765], [1.268, 0.708, 19.28], [8.926, 6.047, 20.738], [2.305, 7.721, 22.808], [0.893, 9.471, 23.289], [8.808, 0.721, 24.393], [5.24, 9.674, 15.968], [2.838, 8.323, 14.488], [9.019, 9.368, 20.822], [5.346, 5.11, 16.874], [0.1, 5.831, 17.198], [4.824, 2.418, 17.459], [10.163, 6.398, 14.627], [9.901, 3.766, 15.134], [9.747, 5.406, 15.782], [5.696, 2.411, 16.076], [1.266, 7.715, 19.212], [1.768, 2.367, 15.124], [0.586, 9.604, 17.244], [7.145, 3.23, 16.364], [6.067, 0.712, 15.71], [4.252, 4.5, 19.393], [9.023, 8.685, 15.939], [4.261, 2.414, 12.527], [10.467, 9.554, 15.72], [9.316, 4.19, 19.1], [4.894, 5.988, 19.995], [6.722, 3.775, 18.947], [3.66, 7.647, 13.058], [4.558, 9.588, 17.453], [4.677, 3.191, 14.905], [6.793, 4.835, 17.429], [0.278, 2.302, 15.666], [2.981, 7.291, 15.664]]}, "structure_after_r2SCAN": {"cell_angstrom": [10.5, 10.5, 30.0], "elements": "Si O O O O O O O O O Si O Si O O Si Si Si O O O O Si O O O O O Si O O Si O O O Si Si O O O O O O O O Si O Si O O Si Si Si O Si Si Si Si O O Si O O Si O O O Si O O Si O O O Hf Hf Hf O O Hf Hf O O O O Hf O O O Hf O O Hf O O O Hf O O Hf Hf Hf O Hf O O O O Hf O Hf O O O Hf Hf O O O O Hf O Hf O Hf O O O O Hf O O O O O O O Hf O O O O Hf Hf V V O O O O O O V V O O O O O O O O V O V O O O O V V O", "tags": "1011111110001011000010010010010011111100010010001011111110001100110001112112111111112222111212121212212112212222211121222121221212221121112112221111111111111111111111111111", "positions_angstrom": [[6.93, 4.364, 11.504], [1.604, 3.578, 8.593], [8.813, 1.548, 9.8], [2.87, 3.418, 10.843], [7.912, 5.576, 11.871], [8.089, 9.592, 9.666], [7.281, 0.423, 11.753], [6.147, 4.608, 10.076], [5.536, 9.415, 10.525], [5.848, 6.997, 8.956], [1.526, 3.075, 7.06], [8.261, 9.441, 5.329], [8.396, 1.549, 11.384], [1.726, 1.472, 6.994], [9.958, 7.132, 11.758], [0.819, 6.742, 10.993], [8.939, 3.014, 5.975], [4.393, 4.19, 7.002], [9.164, 0.213, 7.452], [5.529, 4.785, 5.943], [4.145, 1.142, 10.388], [5.599, 0.946, 6.157], [9.341, 0.075, 5.834], [2.161, 9.303, 14.789], [7.541, 5.536, 7.513], [2.897, 3.779, 6.396], [4.991, 9.618, 14.869], [0.413, 10.182, 5.572], [8.28, 0.438, 8.772], [1.991, 6.849, 12.071], [4.138, 5.215, 8.235], [7.196, 8.347, 5.961], [0.432, 2.642, 10.658], [7.516, 8.197, 11.756], [0.619, 10.442, 10.14], [0.595, 1.143, 11.245], [1.485, 9.254, 9.428], [5.857, 4.399, 12.667], [1.435, 9.415, 7.812], [3.192, 10.084, 5.924], [8.231, 4.339, 5.271], [9.754, 1.069, 12.168], [5.116, 2.912, 7.698], [6.744, 0.899, 8.487], [8.43, 6.791, 9.661], [7.1, 5.345, 5.953], [7.702, 2.66, 6.998], [7.386, 6.855, 8.457], [2.976, 9.316, 10.046], [7.171, 6.848, 5.273], [1.438, 3.772, 10.153], [5.026, 5.7, 9.54], [3.335, 1.996, 11.508], [7.786, 3.005, 11.64], [4.327, 10.145, 9.761], [8.442, 6.956, 11.276], [7.081, 9.526, 10.948], [1.708, 10.411, 6.556], [7.702, 8.119, 7.49], [9.097, 1.572, 5.183], [4.6, 3.812, 13.465], [3.487, 4.98, 13.238], [4.488, 10.1, 8.153], [6.295, 1.896, 7.295], [0.949, 7.774, 9.756], [2.032, 1.141, 12.002], [5.653, 8.899, 5.979], [4.717, 10.113, 6.544], [10.487, 3.394, 6.486], [0.837, 5.225, 10.44], [3.489, 6.329, 12.314], [4.157, 6.138, 10.835], [5.719, 6.544, 24.956], [2.191, 6.525, 21.261], [8.774, 8.163, 17.476], [7.158, 10.047, 23.429], [11.476, 3.008, 19.519], [7.441, 3.134, 21.279], [8.903, 6.31, 16.437], [8.904, 1.267, 20.801], [3.523, 8.324, 20.873], [7.452, 9.01, 16.131], [7.46, 1.333, 19.414], [7.324, 6.548, 21.151], [3.277, 6.546, 24.904], [1.907, 3.046, 23.424], [10.97, 10.046, 24.955], [6.043, 1.297, 23.138], [4.726, 6.574, 21.346], [6.185, 2.962, 19.631], [10.218, 8.274, 18.965], [11.292, 8.296, 23.141], [6.183, 10.177, 19.597], [6.044, 8.295, 23.142], [5.308, 8.045, 19.449], [11.293, 4.797, 23.14], [1.052, 10.089, 19.516], [3.277, 3.047, 24.897], [7.435, 9.991, 21.305], [9.823, 4.795, 24.532], [7.16, 3.046, 23.434], [8.898, 4.721, 20.702], [10.97, 6.546, 24.955], [8.862, 8.385, 20.72], [4.7, 9.981, 21.018], [6.043, 4.795, 23.141], [3.319, 1.294, 22.942], [7.705, 6.712, 18.604], [1.908, 6.547, 23.429], [3.277, 10.05, 24.902], [4.571, 4.794, 24.53], [8.528, 3.049, 24.911], [8.571, 4.792, 22.948], [10.979, 1.089, 15.409], [3.531, 4.773, 20.873], [1.0, 6.47, 19.445], [8.571, 1.302, 22.948], [2.196, 3.091, 21.276], [8.57, 8.296, 22.948], [5.718, 10.045, 24.953], [4.571, 1.294, 24.527], [9.974, 3.032, 21.033], [7.157, 6.545, 23.431], [4.996, 1.315, 19.403], [4.572, 8.294, 24.531], [8.528, 10.05, 24.902], [7.878, 9.145, 18.993], [3.321, 4.798, 22.943], [2.2, 9.999, 21.284], [9.822, 8.296, 24.531], [10.971, 3.045, 24.952], [11.292, 1.296, 23.137], [1.271, 2.871, 17.499], [10.273, 1.247, 19.278], [5.718, 3.044, 24.956], [4.704, 3.114, 21.046], [2.32, 4.798, 19.329], [3.607, 1.304, 20.865], [8.528, 6.547, 24.904], [2.26, 1.269, 19.443], [9.9, 6.593, 20.883], [3.32, 8.296, 22.947], [1.908, 10.046, 23.428], [9.824, 1.296, 24.532], [6.178, 10.098, 16.046], [3.694, 8.412, 14.672], [10.033, 9.954, 20.998], [6.183, 5.603, 16.878], [1.004, 6.363, 17.338], [5.677, 2.938, 17.555], [11.12, 6.779, 14.725], [10.707, 4.194, 15.379], [10.662, 5.877, 15.936], [6.374, 2.921, 16.073], [2.249, 8.27, 19.367], [2.588, 2.861, 15.176], [1.582, 10.127, 17.438], [7.845, 3.739, 16.265], [6.732, 1.234, 15.654], [5.264, 5.084, 19.482], [10.092, 9.041, 16.143], [4.212, 2.382, 12.801], [11.46, 9.996, 15.919], [10.303, 4.746, 19.237], [5.916, 6.565, 20.065], [7.719, 4.253, 18.963], [4.127, 7.554, 13.179], [5.531, 10.077, 17.554], [5.2, 3.573, 14.953], [7.628, 5.314, 17.43], [1.141, 2.746, 15.831], [3.767, 7.41, 15.876]]}, "run_times": ["melt and quench of 2 cells with the learned potential PET-MAD, 64 runs (172 atoms): 2,081 to 5,936 s each on 4 vCPUs (AMD EPYC, Intel Xeon).", "r²SCAN relaxation, 128 runs (172 atoms): 104 to 733 s each on 16 vCPUs (AMD EPYC, Intel Xeon).", "HSE06 single point, 4 runs (172 atoms): 557 to 805 s each on 16 vCPUs (AMD EPYC)."]}